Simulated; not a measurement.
{"formula": "ZrCo6As4", "space_group": "P-6m2", "property": "magnetic ground state among collinear orders", "method": {"name": "r²SCAN", "program": "dft", "known_error": "On metals of V to Ni other than oxides and halides in our tests, it told rightly whether a magnet has a net moment or is an antiferromagnet in 82 of 96, made strong magnets' net moments 14% too large on average, and gave moments to 13 of 22 that have no magnetic order. Its competing phases and elements may have used any of our builds. Put on one zero, their energies agreed within 0.13 meV per atom in nine of ten, but about one magnetic run in fifty ended in another state."}, "notes": ["The moments are spins alone, and a site's is that within a sphere whose radius is about 0.4 of its atom's shortest bond.", "A label such as Co1 counts that element's sites, in the structure's order.", "r²SCAN puts the magnetic metals Cr, Fe and Co too low in energy beside many of their compounds, so one that has been made can seem unstable, most of all where that element is among its competing phases.", "Plain r²SCAN's moments in the antiferromagnetic metals that we tested were about right where the measured ones are large, but 1 to 2 μB too high where those are about 2 μB or less. Plain r²SCAN also gives moments, small or large, to many metals that have no magnetic order."], "caution": "Some of these results are doubtful; see the notes after them.", "structure": {"cell": {"a": 6.748, "c": 3.624}, "sites": [["Zr", "1a", 0, 0, 0], ["Co", "3j", 0.5335, 0.4665, 0], ["Co", "3k", 0.2005, 0.7995, 0.5], ["As", "1c", "1/3", "2/3", 0], ["As", "3k", 0.8131, 0.1869, 0.5]], "relaxed_in": "r²SCAN", "starting_structure": "a calculated one from the Alexandria database"}, "values": {"magnetic_order": "antiferromagnetic", "kind_of_order_is_decided_in_this_method": false, "net_moment_μB_per_formula_unit": 0.0, "site_moments_μB": {"Zr": [0.06, -0.06], "Co1": [1.01, -1.01, 0.97, -0.97], "Co2": [0.92, -0.92, 0.81, -0.81]}, "list_of_orders": [{"order": "parallel spins", "energy_meV_per_magnetic_atom": 0}, {"order": "the ground state's order (spins opposed in 2/3 of the Co1–Co1 pairs at 2.67 Å, none of the Co2–Co2 pairs at 2.68 Å, none of the Co1–Co2 pairs at 2.74 Å and 2/3 of the Co2–Co2 pairs at 4.06 Å)", "energy_meV_per_magnetic_atom": 0.7}, {"order": "spins opposed in none of the Co1–Co1 pairs at 2.67 Å, none of the Co2–Co2 pairs at 2.68 Å, half of the Co1–Co2 pairs at 2.74 Å and none of the Co2–Co2 pairs at 4.06 Å", "energy_meV_per_magnetic_atom": 15.3}]}, "ground_state": {"method": "r²SCAN", "program": "dft", "energy_above_hull_meV_per_atom": 61}, "notes_on_the_results": {"notes": ["By their coarse meshes of k-points, the list's energies can be several meV off.", "The magnetic order is undecided, since the lowest states are too close to rank with confidence. One of them has a net moment of 4.5 μB per formula unit, and the values are for another. Spins are opposed in 2/3 of the Co1–Co1 pairs at 2.70 Å and in none of the Co1–Co2 pairs at 2.74 Å. The spins form (100) layers 1.6 to 2.1 Å apart, three up and three down.", "This is the lowest state found from 16 collinear starts. The list's distances and energies, per Co, are from rougher runs with fewer k-points, on the structure relaxed from parallel spins. With the two compared states relaxed and with the full k-points, this state lies 1.1 meV per Co below parallel spins. The list leaves out further states, from +22 up.", "In its magnetic order, a distortion shifts atoms by up to 0.01 Å, which is averaged out in the structure that is given."]}}